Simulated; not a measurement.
{"formula": "MoS2", "space_group": "P6_3/mmc", "property": "point defect", "of": {"defect": "F on S's site"}, "method": {"name": "r²SCAN+rVV10 supercell at one k-point, searched from several starting structures in PBEsol, corrected for its size, and set against HSE06's band edges", "program": "VASP 6.6.1, with our DFT code for the band edges and the permittivity, our DFT code for the search for higher spins, and pydefect 0.10.1 for the correction", "known_error": "Twenty donors' levels were 0.15 eV from measured ones on average, but the seven deeper than 0.1 eV were 0.4 off and the worst 1.4; formation energies were 0.5 eV off for Schottky and Frenkel pairs, nearly all in halides, and a like calculation of neutral oxygen vacancies was 0.8 eV off."}, "notes": ["Charges from +1 to −1 were calculated, in a supercell of 54 atoms whose images lie 9.5 Å apart. There, at one mean-value k-point, away from Γ, VASP relaxed eleven defect structures with PBEsol, and then, with r²SCAN+rVV10, the best at each charge that the defect held. A relaxation stops, often at its first step in the second functional, once it is predicted to gain under 4 meV more in the first or 8 meV in the second, and that gain is counted. One that runs out of steps may have up to 50 meV left. The size correction (after Kumagai and Oba) uses a static permittivity of 4.2 to 13.5 by axis.", "F₂ is taken as no richer than at 1000 K and 1 bar, and all else is at 0 K.", "The remaining notes are on the crystal's structure and ground state.", "A crystal with this formula and space group has been made, but this one began from another, predicted structure, and needn't have the same arrangement of atoms.", "The gap in r²SCAN+rVV10 is typically 20 to 30% too narrow, by our tests."], "caution": "Some of these results are doubtful; see the notes after them.", "structure": {"cell": {"a": 3.171, "c": 13.567}, "sites": [["Mo", "2c", "1/3", "2/3", 0.25], ["S", "4e", 0, 0, 0.1353]], "relaxed_in": "r²SCAN+rVV10", "starting_structure": "a calculated one from the Alexandria database"}, "values": {"host_band_gap_eV": 1.75, "stable_charges": null, "transition_levels": [{"charges": "+1/0", "above_valence_band_eV": null, "below_conduction_band_eV": null}, {"charges": "0/-1", "above_valence_band_eV": 1.74, "below_conduction_band_eV": 0.0}], "formation_energy_with_fermi_level_at_valence_band_top_eV": {"+1": null, "0": 1.36, "-1": 3.1}, "formation_energy_with_fermi_level_in_mid_gap_eV": 1.36, "growth_for_these_energies": {"favours_the_defect": "most", "chemical_potentials_from_elements_at_0_K_eV": {"F": -3.47, "S": -1.45}, "in_equilibrium_with": ["elemental Mo", "solid MoF₃ from the Materials Project"]}, "unpaired_electrons": {"+1": 0, "0": 1, "-1": null}}, "ground_state": {"method": "r²SCAN+rVV10", "program": "our DFT code", "energy_above_hull_meV_per_atom": 24, "magnetic_order": "none"}, "notes_on_the_results": {"notes": ["The perfect crystal gains by a distortion that a defect or a carrier set off in another calculation, so it is probably unstable at 0 K, and these numbers are for the undistorted form.", "Aligned by the mean electrostatic potential, HSE06's valence-band top lies 0.28 eV below r²SCAN+rVV10's, and its conduction-band bottom 0.12 eV above r²SCAN+rVV10's, whose gap is 1.34 eV with the supercell's settings. Unless it is said below, a deep level stays put while those edges move, so its depth changes by that edge's shift.", "At a charge of +1, it has 3 Mo at 2.21 Å, where S had 3 Mo at 2.40 Å, and lies 0.3 Å off the site. At a charge of 0, with one unpaired electron and 74% of the atoms' spin on one Mo, it has 2 Mo at 2.15 Å, where S had 3 Mo at 2.40 Å (of which 1 Mo is now 2.66 Å away), and lies 0.3 Å off the site. At a charge of −1, it has 2 Mo at 2.14 to 2.19 Å, where S had 3 Mo at 2.40 Å (of which 1 Mo is now 2.92 Å away), and lies 0.4 Å off the site.", "Where a closed shell's last filled and first empty orbitals lay close in energy and were at least partly localised, our DFT code relaxed it in r²SCAN+rVV10 both without spin and as a triplet. For the charge of −1, where they lay 0.17 eV apart, the triplet was then relaxed in VASP too, and there it lies no higher or lower than the closed shell. So the spin at −1 is unsure in r²SCAN+rVV10. No state with opposed spins and no net moment was sought.", "The following capture's numbers are only for information, and aren't settled, since the energy of one of its two charges isn't. At a charge of +1 the defect can capture an electron from the conduction-band bottom, which frees 0.99 eV. The atoms then move, by 2.7 amu^½ Å in mass-weighted distance, and give 0.29 eV to phonons, so the emission peaks at 0.69 eV. By the forces that set off that motion, the phonons' mean energy is 27 meV. That makes the band 0.21 eV wide at half its height in the cold, and 0.30 eV at 300 K. The classical barrier to capture and the Huang–Rhys factor are too sensitive to the small forces that were left on the initial structure to be given. Any error in HSE06's gap passes into these energies. Stiff modes rule the phonons' mean energy, so a Huang–Rhys factor made from it would be a lower bound. In our tests in GaN, this method's emission peaks were 0.15 to 0.9 eV too low.", "This method gives each carrier all of its band edge's move from r²SCAN to HSE06, or none of it, though a carrier may really take a part. Carriers that several atoms near the defect share are given none, which may leave the calculated state too low at a charge of +1. So the energy at a charge of +1 turns on that, and isn't settled. That leaves the list of stable charges and the level (+1/0) unsettled.", "These numbers aren't settled, and are only for information. The charges that came out stable are +1, 0 and −1. With the Fermi level at the valence-band top, the formation energy came out at 0.60 eV at a charge of +1. Counted from the valence-band top, the runs put the level (+1/0) at 0.76 eV.", "The level (0/−1) lies inside r²SCAN's own conduction band, and would leave the gap if it moved with that edge to HSE06's. The level (0/−1) lies so near the conduction-band bottom that the charge −1 may not be stable. Only the nearest neighbours are listed, so longer bonds may be left out.", "The remaining notes are on the crystal's structure and ground state.", "The crystal lies 24 meV per atom above another structure of this formula, a measured one (COD 1531960) in space group P6_3/mmc too but with its atoms arranged differently."]}, "run_times": {"this_property": ["Our DFT code, r²SCAN single point, 2 runs (6 atoms): 5 s (98 k-points) and 6 s (432 k-points) on 4 vCPUs (AMD EPYC).", "Our DFT code, r²SCAN single point with band energies, 4 runs (6 atoms): from 4 s (98 k-points, bands at 16 k-points) to 6 s (98 k-points, bands at 67 k-points) on 4 vCPUs (AMD EPYC), summing to 20 s.", "Our DFT code, HSE06 single point with band energies (6 atoms, 162 k-points, bands at 1 k-point): 23 s on 16 vCPUs (AMD EPYC).", "Our DFT code, r²SCAN DFPT Γ-point phonons, permittivity and Born charges with their ground state (6 atoms, 162 k-points, further k-points of its own for the field's response): 35 s on 4 vCPUs (AMD EPYC).", "pydefect, finite-size charge corrections, 13 runs: 2 to 3 s each on 4 vCPUs (AMD EPYC), summing to 30 s.", "Our DFT code, r²SCAN+rVV10 relaxation of a supercell's atoms, to compare its spins, 2 runs (54 atoms, 1 k-point): 34 s (2 steps) and 1.8 min (spin-polarised, 3 steps) on 4 vCPUs (AMD EPYC).", "Its runs, timed or not, include those on the perfect crystal, and any on an element, but not those behind its hull of competing phases."]}}